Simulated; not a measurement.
{"formula": "LiBi2PtO6", "space_group": "P2_1/c", "property": "orbital make-up of the electronic states", "method": {"name": "r²SCAN, with Löwdin's projections of the states", "program": "our DFT code", "known_error": "In our tests on 61 crystals, our DFT code and VASP agreed within 0.05 eV on a centre and 1 point on a share nine times in ten, but another choice of orbitals often changes a share by 10 to 60% of itself, and typically moves a centre by 0.1 eV, or by 0.3 for an early metal's d and 0.7 for a metal's p."}, "notes": ["Our DFT code projects the states on free atoms' orbitals, made orthogonal by Löwdin's method, and our own script averages over energy, so counts and shares are approximate.", "A shell's centre is the mean energy of the middle 80% of its filled states, over all its element's atoms, and its marks are the means around their 10% and 90% points. Its count includes its share of the bonds, so a formally empty shell has one too.", "What a shell has below the lowest energy that is counted, as in the 2s bands of N, O and F, is left out, so its count can be short.", "Energies are from the Fermi level, and states are counted down to −12 eV, or −17 for Bi 6s. A shell may have gaps between its marks, so its centre is a mean and needn't be a level. Weight in a distant band can pull a mark far out, and the centre too.", "Densities of states are of both spins, and are converged to about 5%, except beside narrow peaks and in dips. Those at the Fermi level are averaged over about 0.1 eV, so beside a steep edge they take in its tail.", "The rest of the states lies in shells that aren't named, such as most elements' outer s, or in no orbital, as between the atoms. Most metals' empty p shells aren't projected on, so their neighbours' counts and shares take in part of that weight.", "These states are calculated without spin–orbit coupling, which would split Bi 6p and Pt 5d.", "The remaining notes are on the crystal's structure and ground state.", "Without a U, r²SCAN can turn an insulating oxide or halide with moments into a metal.", "r²SCAN can give a metal moments that are too large, or that the real one lacks, and can choose the wrong order."], "caution": "The crystal's structure or ground state is in some doubt; see the notes after the results.", "structure": {"cell": {"a": 5.457, "b": 5.918, "c": 9.366, "beta": 124.71}, "sites": [["Li", "2a", 0, 0, 0], ["Bi", "4e", 0.2377, 0.0717, 0.7327], ["Pt", "2d", 0.5, 0, 0.5], ["O", "4e", 0.1478, 0.0511, 0.2575], ["O", "4e", 0.2122, 0.6681, 0.029], ["O", "4e", 0.3821, 0.2264, 0.0699]], "relaxed_in": "r²SCAN", "starting_structure": "a calculated one from the Alexandria database"}, "values": {"filled_shells": {"Bi 6s": {"electrons_per_atom": 1.7, "centre_eV": -8.8, "lower_mark_eV": -10.6, "upper_mark_eV": -1.6}, "Bi 6p": {"electrons_per_atom": 1.3, "centre_eV": -4.17, "lower_mark_eV": -6.6, "upper_mark_eV": -1.2}, "Pt 5d": {"electrons_per_atom": 7.5, "centre_eV": -4.39, "lower_mark_eV": -6.7, "upper_mark_eV": -0.7}, "O 2p": {"electrons_per_atom": 4.9, "centre_eV": -3.4, "lower_mark_eV": -6.5, "upper_mark_eV": -1.1}}, "states_at_the_fermi_level_per_eV_per_atom": 0.42, "mean_states_per_eV_per_atom_in_ranges_from_the_fermi_level": {"−1.5 to 0 eV": 0.44, "−0.3 to 0 eV": 0.44, "0 to 0.3 eV": 0.31, "0 to 1.5 eV": 0.068}, "shares_at_the_fermi_level_percent": {"O 2p": 63, "Pt 5d": 21, "Bi 6s": 10, "Bi 6p": 4, "the rest": 2}, "states_at_the_fermi_level_per_eV_per_atom_of_its_element": {"Bi 6s": 0.2, "Bi 6p": 0.081, "Pt 5d": 0.89, "O 2p": 0.44}}, "ground_state": {"method": "r²SCAN", "program": "our DFT code", "energy_above_hull_meV_per_atom": 24, "magnetic_order": "ferromagnetic", "kind_of_order_is_decided_in_this_method": false}, "notes_on_the_results": {"notes": ["Within 1.5 eV of the Fermi level the density of states, per eV and atom and averaged over about 0.1 eV, is highest (0.49) at −0.95 eV. Within 1.5 eV of the Fermi level it is lowest (0.000) at +1.35 eV.", "The remaining notes are on the crystal's structure and ground state.", "The magnetic order is undecided, since the lowest states are too close to rank with confidence.", "The moments vanish in a run with spin–orbit coupling, so the magnetic order that is given may exist only without it."]}, "run_times": {"this_property": ["Our DFT code, r²SCAN single point with density of states (20 atoms, 210 k-points, 1,188-point k-mesh for the density of states, spin-polarised): 4.8 min on 16 vCPUs (Intel Xeon)."]}}